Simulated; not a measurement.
{"formula": "Co2TiSi", "space_group": "Fm-3m", "property": "relaxed structure and ground state", "method": {"name": "r²SCAN", "program": "ABINIT 10.8.3", "in_general": "The crystal is relaxed with density functional theory in ABINIT, a plane-wave PAW code, using r²SCAN, a meta-GGA functional, with spin. DFT starts from a learned potential's guess (PET-MAD or PET-OMat) where that lies near the starting structure, and from the starting structure too where the guess goes far. A few collinear magnetic orders are tried wherever a moment survives, and the relaxation keeps the starting symmetry unless such an order lowers it. All this is at 0 K, for perfectly ordered crystals, without zero-point energy, spin–orbit coupling, a Hubbard U or long-range dispersion forces. ABINIT's PAW files are the JTH set, which was made with PBE.", "caveats": ["r²SCAN puts the magnetic metals Cr, Fe and Co too low in energy beside many of their compounds, so one that has been made can seem unstable, most of all where that element is among its competing phases. In our tests, the formation energies of CoSb, Co₂P, Zr₂Co, HfCo₂, FeGe, FeSi and Cr₃Si lay about 0.1 to 0.2 eV per atom above measured ones, but those of Pt's alloys with Cr or Fe (CrPt₃, FePt, FePt₃ and Fe₃Pt) lay about as far below."]}, "notes": ["r²SCAN puts the magnetic metals Cr, Fe and Co too low in energy beside many of their compounds, so one that has been made can seem unstable, most of all where that element is among its competing phases. In our tests, the formation energies of CoSb, Co₂P, Zr₂Co, HfCo₂, FeGe, FeSi and Cr₃Si lay about 0.1 to 0.2 eV per atom above measured ones, but those of Pt's alloys with Cr or Fe (CrPt₃, FePt, FePt₃ and Fe₃Pt) lay about as far below."], "structure": {"cell": {"a": 5.722}, "sites": [["Co", "8c", 0.25, 0.25, 0.25], ["Ti", "4a", 0, 0, 0], ["Si", "4b", 0.5, 0.5, 0.5]], "relaxed_in": "r²SCAN", "starting_structure": "a calculated one from the Materials Project", "before_relaxation": {"space_group": "Fm-3m", "cell": {"a": 5.716}, "sites": [["Co", "8c", 0.25, 0.25, 0.25], ["Ti", "4a", 0, 0, 0], ["Si", "4b", 0.5, 0.5, 0.5]]}}, "values": {"volume_Å3_per_atom": 11.71, "density_g_per_cm3": 6.87, "formation_energy_eV_per_atom": -0.681, "band_gap_eV": 0.0, "magnetic_order": "ferromagnetic", "net_spin_moment_μB_per_formula_unit": 2.0, "largest_atomic_spin_moment_μB": 1.17}, "notes_on_the_results": {"notes": ["Relaxed Co₂TiSi: space group Fm-3m, 4 atoms in the primitive cell, 11.71 Å³ per atom, 6.87 g/cm³", "Neighbours: Co has 4 Si at 2.48 Å, 4 Ti at 2.48 Å and 6 Co at 2.86 Å. Ti has 8 Co at 2.48 Å and 6 Si at 2.86 Å. Si has 8 Co at 2.48 Å and 6 Ti at 2.86 Å.", "Formation energy: −0.681 eV per atom, from ferromagnetic fcc Co (space group Fm-3m, lower in r²SCAN than its usual form), ω-Ti (space group P6/mmm, lower in r²SCAN than its usual form) and Si (space group Fd-3m).", "Magnetism: ferromagnetic, with a net moment of 2.00 μB per formula unit (μ₀M = 0.498 T). The moments within atomic spheres, whose radii are about 0.4 of each atom's shortest bond and so grow with it, are Co 1.17, Ti −0.13 μB.", "This is the lowest state found from eight collinear starts. On the structure relaxed from parallel spins, rougher runs with fewer k-points give the states these energies in meV per Co, by the share of Co–Co pairs that are opposed: parallel, 0; 1/6 at 2.86 Å, +76; parallel (0.1 μB on Co), +320; 2/3 at 2.86 Å (0.2 μB on Co), +333. With each relaxed and with the full k-points, the best other state lies 71 meV per Co higher. The best other state turns over less often than the simplest orders do, as with two layers up and two down, or unevenly, as with one spin in four. The lowest of those simplest orders lies at +333 meV per Co in the rougher runs. The list leaves out the state without moments, which lies at +345.", "Band gap (r²SCAN): none, so it is a metal. Its electrons could fill whole bands, but these overlap the next by at least 0.80 eV. The density of states at the Fermi level, averaged over about 0.1 eV, is 0.21 per eV per atom. Its spin polarisation is 100%, in favour of the majority spin. It is a half-metal: the minority spin has a gap of 1.27 eV, with the Fermi level 0.62 eV above the gap's lower edge."]}, "run_times": {"this_calculation": ["ABINIT, r²SCAN single point, 11 runs: from 43 s (4 atoms, 8×8×8 k-mesh, light settings) to 1.7 h (16 atoms, 256 k-points, spin-polarised) on 16 vCPUs, summing to 3.0 h.", "The learned potential PET-OMat, finite-difference Hessian to precondition DFT's relaxation, 4 runs: from 8 s (4 atoms) to 8 s (16 atoms) on 4 vCPUs (AMD EPYC), summing to 32 s.", "ABINIT, r²SCAN relaxation, 4 runs (spin-polarised): from 2.9 min (4 atoms, 432 k-points, 2 steps) to 98 min (16 atoms, 128 k-points, 3 steps) on 16 vCPUs (AMD EPYC), summing to 1.9 h.", "ABINIT, r²SCAN single point with band energies (4 atoms, 13×13×13 k-mesh, bands at 114 k-points, spin-polarised): 5.3 min on 16 vCPUs (AMD EPYC).", "Together these used 80 vCPU-hours."]}}